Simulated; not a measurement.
{"formula": "EuZnSn", "space_group": "Pnma", "property": "plasma frequency and Fermi velocity", "method": {"name": "r²SCAN", "program": "The DFT code and BoltzTraP2 26.3.1", "known_error": "In our tests on 28 metals, its plasma frequencies missed the measured ones by 13% in the median and were mostly too high, most of all in the magnets Fe and FeSn, at 1.7 and 2.6 times the measured."}, "notes": ["BoltzTraP2 interpolated the bands from 2142 irreducible k-points. The sums over the Fermi surface are at 300 K, without spin–orbit coupling. The plasma frequency is Drude's, unscreened. All electrons are taken to have one mean free path λ, which isn't calculated. Correlations that make electrons heavier are left out.", "These are the figures of the magnetic order that is given, and can change much with that order.", "The remaining notes are on the crystal's structure and ground state.", "A real form can lie above another if it is made at high pressure or temperature. DFT can also misrank two forms, as r²SCAN puts rutile above anatase, and hcp Co above bcc.", "r²SCAN puts Eu's filled 4f levels too high, which narrows the gap of a compound of divalent Eu or closes it, and its volume can be 5% too small.", "r²SCAN can choose the wrong magnetic order in a metal."], "caution": "The crystal's structure or ground state is in some doubt; see the notes after the results.", "values": {"plasma_frequency_eV": 2.06, "rms_fermi_velocity_1e5_m_per_s": 3.72, "resistivity_times_mean_free_path_1e-16_ohm_m2": 46.7, "lowest_plasma_frequency_eV": 1.62, "highest_plasma_frequency_eV": 2.25, "resistivity_times_mean_free_path_along_best_axis_1e-16_ohm_m2": 40.5, "resistivity_times_mean_free_path_along_worst_axis_1e-16_ohm_m2": 64.0, "spin_polarisation_of_current_percent": 34}, "structure": {"cell": {"a": 7.793, "b": 4.737, "c": 8.072}, "sites": [["Eu", "4c", 0.0031, 0.25, 0.2136], ["Zn", "4c", 0.3203, 0.25, 0.9168], ["Sn", "4c", 0.2113, 0.25, 0.5904]], "relaxed_in": "r²SCAN", "starting_structure": "a calculated one from the Materials Project"}, "ground_state": {"method": "r²SCAN", "program": "dft", "energy_above_hull_meV_per_atom": 8, "magnetic_order": "ferromagnetic"}, "notes_on_the_results": {"notes": ["The plasma frequency is 2.25 eV along c, 2.24 along b and 1.62 along a, with a root mean square of 2.06.", "The resistivity times λ is 40.5 × 10⁻¹⁶ Ω m² along c, 41.9 along b and 64.0 along a, with a harmonic mean of 46.7.", "The mean plasma frequency is 1.68 eV for the majority spin and 1.18 eV for the minority spin, which add in squares. In these sums the two spins have 0.25 and 0.04 states per eV and atom, with root-mean-square velocities of 3.30 and 5.48 × 10⁵ m/s. With one relaxation time, the current's spin polarisation is 34%, in favour of the majority spin.", "The remaining notes are on the crystal's structure and ground state.", "The crystal lies 8 meV per atom above another structure of this formula, one built by analogy with a form of CaZnSn, in space group P6_3mc.", "Spin–orbit coupling takes the ground state's density of states at the Fermi level from 0.30 to 0.48 per eV per atom."]}, "run_times": {"this_property": ["r²SCAN single point with band energies, 14 runs (12 atoms, 384 k-points, spin-polarised): from 32 s (bands at 54 k-points) to 72 s (bands at 428 k-points) on 16 vCPUs (AMD EPYC), summing to 14 min.", "BoltzTraP2, band interpolation and Boltzmann transport, 5 runs (12 atoms, 37 bands): from 9 s (54 irreducible k-points) to 43 s (2,142 irreducible k-points) on 4 vCPUs (AMD EPYC), summing to 94 s.", "Together these used 3.9 vCPU-hours."]}}